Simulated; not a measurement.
{"formula": "Ag2Zn7Al2", "space_group": "C2/m", "property": "plasma frequency and Fermi velocity", "method": {"name": "r²SCAN", "program": "The DFT code and BoltzTraP2 26.3.1", "known_error": "In our tests on 28 metals, its plasma frequencies missed the measured ones by 13% in the median and were mostly too high, most of all in the magnets Fe and FeSn, at 1.7 and 2.6 times the measured."}, "notes": ["BoltzTraP2 interpolated the bands from 7254 irreducible k-points. The sums over the Fermi surface are at 300 K, without spin–orbit coupling. The plasma frequency is Drude's, unscreened. All electrons are taken to have one mean free path λ, which isn't calculated. Correlations that make electrons heavier are left out."], "values": {"plasma_frequency_eV": 6.12, "rms_fermi_velocity_1e5_m_per_s": 10.1, "resistivity_times_mean_free_path_1e-16_ohm_m2": 14.2, "lowest_plasma_frequency_eV": 5.5, "highest_plasma_frequency_eV": 6.75, "resistivity_times_mean_free_path_along_best_axis_1e-16_ohm_m2": 11.4, "resistivity_times_mean_free_path_along_worst_axis_1e-16_ohm_m2": 17.2}, "structure": {"cell": {"a": 6.542, "b": 8.333, "c": 6.555, "beta": 104.27}, "sites": [["Ag", "4i", 0.3945, 0, 0.1899], ["Zn", "2a", 0, 0, 0], ["Zn", "4i", 0.2024, 0, 0.5385], ["Zn", "8j", 0.1758, 0.2751, 0.1598], ["Al", "4h", 0, 0.274, 0.5]], "relaxed_in": "r²SCAN", "starting_structure": "a calculated one from the Alexandria database"}, "ground_state": {"method": "r²SCAN", "program": "dft", "energy_above_hull_meV_per_atom": 68, "magnetic_order": "none"}, "notes_on_the_results": {"notes": ["The plasma frequency is 6.75 eV at 14° from the normal to the bc plane, 6.05 along b and 5.50 at 14° from c, with a root mean square of 6.12. On their own k-mesh, these sums have 0.22 states per eV and atom at the Fermi level.", "The resistivity times λ is 11.4 × 10⁻¹⁶ Ω m² at 12° from the normal to the bc plane, 15.1 along b and 17.2 at 12° from c, with a harmonic mean of 14.2."]}, "run_times": {"this_property": ["r²SCAN single point with band energies, 14 runs (11 atoms, 256 k-points): from 11 s (bands at 130 k-points) to 37 s (bands at 1,306 k-points) on 16 vCPUs (AMD EPYC), summing to 6.0 min.", "BoltzTraP2, band interpolation and Boltzmann transport, 4 runs (11 atoms, 6 bands): from 8 s (371 irreducible k-points) to 44 s (2,613 irreducible k-points) on 4 vCPUs (AMD EPYC), summing to 73 s.", "BoltzTraP2, band interpolation and Boltzmann transport (11 atoms, 6 bands, 7,254 irreducible k-points): 2.6 min on 32 vCPUs (AMD EPYC).", "Together these used 3.0 vCPU-hours."]}}